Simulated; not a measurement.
{"formula": "Li4Mn3Fe(BO3)4", "space_group": "P1", "property": "Bader charges", "method": {"name": "r²SCAN+U (U = 1.7 eV on Mn and 2.5 eV on Fe), with Bader's analysis of the density", "program": "our DFT code", "known_error": "In our tests on over 100 crystals, our DFT code's and VASP's mean charges of an element differed by 0.01 e in the median, and by about 0.3 e at most, in perchlorates, where our DFT code's match a calculation with all the electrons."}, "notes": ["A Bader charge is not an oxidation state: in a salt it's usually smaller, and in an alloy it also counts how the atoms share the space.", "Our own script averages the atoms' charges, and gives any maximum of the density on a bond between two like atoms of a non-metal or metalloid to those atoms.", "The remaining notes are on the crystal's structure and ground state.", "In our tests on oxides, the gap in r²SCAN with a U missed measured ones by 0.5 eV on average, and was about as often too wide as too narrow.", "r²SCAN+U can choose the wrong magnetic order, or give one to a crystal that really has none."], "caution": "The crystal's structure or ground state is in some doubt; see the notes after the results.", "structure": {"cell": {"a": 5.164, "b": 5.181, "c": 10.282, "alpha": 90.78, "beta": 90.65, "gamma": 119.78}, "sites": [["Li", "1a", 0, 0, 0], ["Li", "1a", 0.0144, 0.9914, 0.4994], ["Li", "1a", 0.6736, 0.6862, 0.7478], ["Li", "1a", 0.6961, 0.66, 0.2489], ["Mn", "1a", 0.3443, 0.6652, 0.0327], ["Mn", "1a", 0.3473, 0.0139, 0.7825], ["Mn", "1a", 0.6824, 0.3347, 0.5308], ["Fe", "1a", 0.0333, 0.3321, 0.2829], ["B", "1a", 0.0089, 0.339, 0.7899], ["B", "1a", 0.3494, 0.6724, 0.5387], ["B", "1a", 0.3502, 0.9983, 0.2895], ["B", "1a", 0.6831, 0.333, 0.0422], ["O", "1a", 0.0732, 0.9739, 0.3042], ["O", "1a", 0.1072, 0.4059, 0.4971], ["O", "1a", 0.2831, 0.5892, 0.8193], ["O", "1a", 0.3126, 0.9148, 0.5688], ["O", "1a", 0.3711, 0.7526, 0.2514], ["O", "1a", 0.4167, 0.0912, -0.0006], ["O", "1a", 0.6052, 0.2683, 0.3166], ["O", "1a", 0.6261, 0.6998, 0.554], ["O", "1a", 0.71, 0.6092, 0.0568], ["O", "1a", 0.7719, 0.3727, 0.7483], ["O", "1a", 0.9269, 0.2979, 0.0721], ["O", "1a", 0.9757, 0.0615, 0.8055]], "relaxed_in": "r²SCAN+U (U = 1.7 eV on Mn and 2.5 eV on Fe)", "starting_structure": "a calculated one from the Materials Project"}, "values": {"mean_charges_e": {"Li": 0.9, "Mn": 1.52, "Fe": 1.46, "B": 2.41, "O": -1.6}, "mean_basin_volumes_Å3": {"Li": 3.0, "Mn": 10.9, "Fe": 10.7, "B": 1.5, "O": 14.8}}, "ground_state": {"method": "r²SCAN+U", "program": "our DFT code", "energy_above_hull_meV_per_atom": 3, "magnetic_order": "antiferromagnetic"}, "notes_on_the_results": {"notes": ["The remaining notes are on the crystal's structure and ground state.", "The lowest calculated mixture of competing phases rests on the fitted energy of Fe, with which that metal's compounds are usually off by 0.1 eV for each of its atoms, and seldom by over 0.3. Alloys and other metal-rich compounds of Fe are left out in r²SCAN+U, and one of them might lower the mixture."]}, "run_times": {"this_property": ["Our DFT code, r²SCAN+U single point with Bader charges (48 atoms, 84 k-points, spin-polarised): 3.0 min on 16 vCPUs (Intel Xeon)."]}}